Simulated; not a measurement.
{"formula": "Cu2Zn7Ga2", "space_group": "C2/m", "property": "electric field gradients and quadrupole couplings", "method": {"name": "r²SCAN", "program": "dft", "known_error": "In our tests on 74 crystals, 83 quadrupole couplings of various elements lay typically 10% from the measured ones, and within 25% four times in five, though small ones can be far off."}, "notes": ["The gradients are for atoms at rest. Vzz is the tensor's principal value of largest size. A coupling is the size of eQVzz/h, for the isotope's tabulated quadrupole moment Q (Stone, IAEA, INDC(NDS)-0833, 2021). A site's number counts its element's sites in the structure's order."], "caution": "Some of these results are doubtful; see the notes after them.", "structure": {"cell": {"a": 6.5, "b": 7.629, "c": 6.494, "beta": 102.17}, "sites": [["Cu", "4i", 0.3874, 0, 0.1546], ["Zn", "2a", 0, 0, 0], ["Zn", "4i", 0.1308, 0, 0.3916], ["Zn", "8j", 0.2201, 0.3153, 0.1796], ["Ga", "4h", 0, 0.3158, 0.5]], "relaxed_in": "r²SCAN", "starting_structure": "a calculated one from the Alexandria database"}, "values": {"sites": {"Cu": {"Vzz_1e21_V_per_m2": -0.83, "asymmetry": 0.17, "Vzz_axis": "at 20° to its shortest bond (to Zn)", "isotope": "63Cu", "quadrupole_coupling_size_MHz": 4.43, "highest_NQR_line_MHz": 2.23}, "Zn1": {"Vzz_1e21_V_per_m2": 5.58, "asymmetry": 0.71, "isotope": "67Zn", "quadrupole_coupling_size_MHz": 16.5, "highest_NQR_line_MHz": 4.57}, "Zn2": {"Vzz_1e21_V_per_m2": -3.83, "asymmetry": 0.06, "isotope": "67Zn", "quadrupole_coupling_size_MHz": 11.3, "highest_NQR_line_MHz": 3.39}, "Zn3": {"Vzz_1e21_V_per_m2": 3.44, "asymmetry": 0.53, "isotope": "67Zn", "quadrupole_coupling_size_MHz": 10.1, "highest_NQR_line_MHz": 2.9}, "Ga": {"Vzz_1e21_V_per_m2": -3.89, "asymmetry": 0.91, "isotope": "69Ga", "quadrupole_coupling_size_MHz": 16.1, "highest_NQR_line_MHz": 9.08}}}, "ground_state": {"method": "r²SCAN", "program": "dft", "energy_above_hull_meV_per_atom": 72, "magnetic_order": "none"}, "notes_on_the_results": {"notes": ["At Cu, a coarser mesh of k-points changes the gradient by 5%.", "By Löwdin's projections, Cu's d orbitals hold 9.78 electrons, and dxy + dx²−y² − (dxz + dyz)/2 − dz² is −0.01, with z along the axis of Vzz. These counts move charge from anions to cations, so they compare only between sites with like neighbours, and to about 0.03 electron. A positive imbalance makes Vzz more positive, but uneven p orbitals, which aren't counted, often outweigh it.", "At Zn1, Zn2, Zn3 and Ga, a coarser mesh of k-points may change the gradient by up to a quarter, or by 0.04 × 10²¹ V/m² where it is small.", "Where the asymmetry is near 1, Vzz's sign and axis say little."]}, "run_times": {"this_property": ["r²SCAN single point with electric field gradients, 2 runs (11 atoms): 17 s (600 k-points) and 26 s (1,200 k-points) on 16 vCPUs (AMD EPYC).", "r²SCAN single point (11 atoms, 600 k-points): 26 s on 16 vCPUs (AMD EPYC).", "Together these used 18 vCPU-minutes."]}}